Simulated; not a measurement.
{"title": "Selective deposition: binding and first reactions of Ru(PhEt)(Et-chd) [(1-ethyl-1,4-cyclohexadiene)(ethylbenzene)ruthenium] on amorphous Si₃N₄ with 4.3 F and 4.3 NH per nm²", "notation": "A star marks what is bound to the surface. ·H marks a molecule or ligand that has taken up a hydrogen. PhEt is ethylbenzene and Et-chd is 1-ethyl-1,4-cyclohexadiene.", "series": [{"series": "Selective deposition: Ru(PhEt)(Et-chd) [(1-ethyl-1,4-cyclohexadiene)(ethylbenzene)ruthenium] on each surface", "what_changes": "the surface"}, {"series": "Selective deposition: each precursor on amorphous Si₃N₄ with 4.3 F and 4.3 NH per nm²", "what_changes": "the precursor"}], "method": {"slab": "The slab was cut from a glass that learned NEP potentials quenched from the melt, and that r²SCAN+rVV10 relaxed to zero stress. Its lower part is held, and the cut bonds there are capped with H. The learned PET-MAD-S 1.6 annealed both the glass and the slab's top, and r²SCAN+rVV10 then chose among several forms. For this record DFT relaxed all but the 39 held atoms of the slab's 95 (Si₃₁N₄₁H₁₈F₅), in a periodic cell of 10.73 by 10.87 Å at 87° (1.16 nm²) that is 32.5 Å high.", "dft": "Plane-wave PAW DFT, with a cutoff of 570 eV (around which the plane waves fade out), the Γ point alone, Gaussian smearing of 0.01 eV and a dipole correction. Each gas is one molecule in a box, at the same cutoff. Structures were converged on r²SCAN+rVV10's own forces, to 0.03 eV/Å unless a doubt says otherwise, by our optimiser, in which a learned potential only chooses the next point. Each energy is then a single point with a search for lower electronic states, magnetic ones included. The values in HSE06-D3(BJ), optB88-vdW, rev-vdW-DF2 and ωB97M-V are such single points on r²SCAN+rVV10's structures, and not those methods' own minima or saddles.", "search_for_poses": "Poses of the whole molecule were proposed by the learned potential PET-MAD-S 1.6.0 and another learned potential, from 240 starts and by brief heating. DFT relaxed 7 of the lowest. The bound state is the lowest that stayed whole, of those and of the reactions' own starts, and a lower one may exist.", "search_for_reactions": "The sorts of reaction were chosen by rule, from the molecule's groups and the face's sites. Each was searched with the potential PET-MAD (PET-MAD-S 1.6, learned from r²SCAN without spin), with D3(BJ) added, from many docked starts at a few sites of each kind and from the lowest poses, by climbing from half-made bonds and by driving them. A second search with a learned potential proposed further paths. DFT followed the likeliest paths of the likeliest sorts, going by their tops and by how firmly their products are held. A product is its own path's, where one was joined, and a lower one may lie at another site. A saddle has a negative curvature in DFT, and was followed down on both sides. No barrier was searched for between the gas, the bound state and a path's own start. A lower path, or another reaction altogether, may exist.", "warnings": "The optimiser's points go through the program's interface for dynamics, which can warn of a trajectory's energy whenever the search jumps to an unrelated structure. A real change of electronic state at a given structure shows against its single point, and is then listed as a doubt.", "states": "All of these are r²SCAN+rVV10's, unless a key names another method. An atom's number is its place in the cell, and a bonded neighbour is any atom within about 1.3 times the sum of the covalent radii, which at a saddle can be a mere contact. Energies count from the surface before the step, with any arriving gas far away. An imaginary wavenumber is from DFT's curvature along a direction that the optimiser's model gave, so its size is a lower limit. A slab's gap and edges are those of the whole thin slab at its k-points, surface states and underside included, so they aren't the material's own. Where a molecule has no bound empty level, its LUMO is a state of its box. The dipole is the whole cell's, and is positive where its positive end is on top. Lists of vibrations hold the other atoms still, and so can give a smaller imaginary one. Positions are those of the molecule and the atoms that hold it, with the vacuum along +z."}, "known_errors": ["This method's transition states missed our check against measurements: r²SCAN+rVV10 put 18 of 19, mostly of small molecules on silicon and metals, lower against the gas than experiments do, and was off by 0.38 eV on average (76% of their mean size, or 3.7 decades in a rate at 250 °C), and rev-vdW-DF2 by 0.30 eV (59%). A second check judged r²SCAN+rVV10's mean errors by pass marks that we fixed beforehand. Its measurements are mostly of small molecules, and its desorptions mostly of weakly bound ones, near 200 K. The 55 free-energy barriers to desorption from metals were 22% off, mostly too high, which passes, but is no better than guessing one value for all (rev-vdW-DF2 was 30% off, mostly too low, and misses). Without Au and Ag r²SCAN+rVV10's error is 32%, which would miss. The 31 on bare oxides and graphite were 18% off, which passes (rev-vdW-DF2 was 29% off, and misses). The 20 prefactors of desorption were 1.5 decades off, mostly too high, which only just passes, but is no better than guessing one value for all. The 16 free-energy barriers to a first reaction on metals were 26% off, mostly too low, which misses (rev-vdW-DF2 was 26% off, mostly too low, and misses). The 14 free-energy barriers to a layer's decomposition on metals were 51% off, mostly too high, which misses, and is no better than guessing one value for all (rev-vdW-DF2 was 50% off, and misses). The worst was four times too high, in a perfect layer that left its fragments no free site, and 3 more layers gave no value. The 10 chances that a precursor reacts at a collision were 4.2 decades off, too high in 8, which misses, and is no better than guessing one value for all (rev-vdW-DF2 was 4.0 decades off, too high in 8, and misses). About half of those references are our estimates from the dose that saturates a face, whereas the calculation is for its best site. The 12 chances that H₂ or CH₄ reacts at a collision with a metal were 1.6 decades off, too high in 12, which passes (rev-vdW-DF2 was 1.0 decades off, too high in 10, and passes). The 43 full layers' densities were 27% off, which misses. On metals the outcome was right for 42 of 43 molecules that react on heating, and 18 of 27 that leave whole, which misses. Another 5 of its slowest cases hadn't ended. No rate was checked for a precursor of Mo, Ru or Hf, on a native oxide, or for any precursor on a layer.", "In r²SCAN+rVV10, 39 bound states moved by 0.02 eV on average (1% of the binding), and by 0.2 eV at most. The tops of 34 fastest reactions moved by 0.11 eV (11% of the barrier): four were lower by 0.1 to 0.5 eV, and three were higher, the worst by 0.8 and 1.2 eV. Once a slower reaction's top fell by 0.5 eV, which made it the fastest. Both searches share their potentials and their rules for sites, so they can miss the same path.", "Outside the rates, energies are electronic ones, extrapolated to no smearing, with no zero-point, thermal or entropy terms and no spin–orbit coupling. They hold for this slab and coverage, and the slab's size wasn't varied for this case.", "The face is one ideal slab, without steps, defects or impurities other than any that its description names, and it carries one such molecule in each cell.", "These are calculated steps on ideal slabs, and no forecast of whether or where a film grows, even where the methods agree. A rule that we built on such steps called 22 of 50 published cases of selective deposition rightly (44%), where always saying “no selectivity” gets 25.", "The fluorinated Si₃N₄ slab isn't in its lowest form. The values here count from the slab as it was prepared, unless they say otherwise."], "doubts": ["This is one patch of 1.2 nm² of one glass, whose sites differ from each other and from other patches'. Its top has tetrahedra that share an edge, which may be unusually reactive.", "Some of these results are doubtful; see the notes after them."], "binding": {"value": {"quantity": "adsorption energy, which is negative where it binds. With its sign turned it's the barrier to desorption, if none lies in the way of adsorption", "eV": {"r²SCAN+rVV10": -0.96, "HSE06-D3(BJ)": -1.11, "optB88-vdW": -1.22, "rev-vdW-DF2": -0.84, "ωB97M-V": -1.11}, "agreement": "The slab's 5 methods with dispersion agree on the sign, and span 0.38 eV, or 40% of r²SCAN+rVV10's value."}, "relaxed_poses_above_the_lowest_in_r²SCAN+rVV10_eV": "0.00, 0.05, 0.09, 0.12, 0.13, 0.13, 0.93. These are the relaxations' own energies, before any search for a lower magnetic state.", "held_by": "no bond or hydrogen bond, going by distances", "shortest_distances_Å": {"its H to the face's F": 2.28}, "its_most_stretched_bond": "Ru–C, by 3%", "states": {"the surface alone": {"bonded_neighbours_Å": {"H90": "N72 1.01", "F93": "Si63 1.60"}, "bader_charges_e": {"H90": 0.41, "F93": -0.88}, "gap_eV": {"r²SCAN+rVV10": 4.07, "HSE06-D3(BJ)": 4.98}, "band_edges_from_the_vacuum_eV": {"r²SCAN+rVV10": {"highest_filled": -6.24, "lowest_empty": -2.17}, "HSE06-D3(BJ)": {"highest_filled": -6.92, "lowest_empty": -1.94}}, "dipole_e_Å": -0.63}, "the free molecule": {"bonded_neighbours_Å": {"Ru96": "10 C at 2.15 to 2.27", "H126": "C116 1.09"}, "bader_charges_e": {"Ru96": 0.64, "C118": -0.13, "H126": -0.03}, "homo_lumo_gap_eV": {"r²SCAN+rVV10": 3.07, "HSE06-D3(BJ)": 3.81}}, "the bound molecule": {"bonded_neighbours_Å": {"H90": "N72 1.01", "F93": "Si63 1.60", "Ru96": "10 C at 2.13 to 2.31", "H126": "C116 1.09"}, "bader_charges_e": {"H90": 0.42, "F93": -0.89, "Ru96": 0.65, "C118": -0.16, "H126": 0.01, "sum over the atoms from the gas": 0.03}, "gap_eV": {"r²SCAN+rVV10": 2.21, "HSE06-D3(BJ)": 2.84}, "dipole_e_Å": -0.57}}, "vibrations": {"method": "r²SCAN+rVV10, harmonic, with imaginary wavenumbers written as negative", "moving_atoms": "C16H22Ru", "zero_point_energy_less_the_reactants_eV": 0.03, "wavenumbers_per_cm": [3185, 3170, 3159, 3156, 3143, 3138, 3138, 3121, 3100, 3097, 3093, 3081, 3070, 3061, 3052, 3033, 3021, 3011, 3009, 2997, 2890, 2879, 1539, 1516, 1496, 1491, 1490, 1487, 1481, 1479, 1476, 1470, 1456, 1453, 1437, 1434, 1392, 1391, 1377, 1357, 1336, 1333, 1330, 1321, 1297, 1274, 1265, 1248, 1219, 1211, 1173, 1157, 1152, 1150, 1110, 1094, 1078, 1071, 1068, 1043, 1034, 1020, 1009, 1001, 974, 971, 953, 948, 948, 921, 910, 904, 897, 889, 863, 820, 805, 797, 791, 787, 777, 698, 680, 634, 622, 590, 569, 529, 500, 467, 437, 419, 401, 389, 377, 366, 332, 312, 287, 269, 248, 225, 220, 212, 178, 139, 123, 113, 86, 84, 65, 57, 43, 38, 35, 25, 23]}, "positions_Å": "Si63 12.15 4.24 12.32; N72 11.56 8.83 13.88; H90 11.65 8.19 14.66; F93 12.11 4.93 13.76; Ru96 14.94 5.96 16.85; C97 14.62 1.22 16.41; C98 14.07 2.54 16.97; C99 15.05 3.65 16.75; C100 15.90 4.12 17.77; C101 16.89 5.10 17.49; C102 17.07 5.58 16.17; C103 16.17 5.20 15.16; C104 15.14 4.26 15.47; H105 14.85 1.32 15.35; H106 15.53 0.92 16.93; H107 13.88 0.42 16.52; H108 13.86 2.44 18.03; H109 13.13 2.77 16.47; H110 15.81 3.71 18.77; H111 17.53 5.47 18.28; H112 17.84 6.31 15.96; H113 16.26 5.61 14.16; H114 14.42 3.97 14.71; C115 10.40 5.86 16.62; C116 11.80 5.30 16.86; C117 12.83 6.39 17.03; C118 13.39 7.08 15.92; C119 14.00 8.44 16.17; C120 14.96 8.06 17.27; C121 14.42 7.38 18.39; C122 12.93 7.12 18.36; H123 9.66 5.05 16.55; H124 10.09 6.53 17.42; H125 10.37 6.42 15.68; H126 12.07 4.66 16.02; H127 11.80 4.67 17.76; H128 13.15 6.75 14.91; H129 13.29 9.25 16.43; H130 14.55 8.78 15.29; H131 15.94 8.54 17.34; H132 14.96 7.33 19.33; H133 12.64 6.44 19.17; H134 12.30 8.02 18.44"}, "reactions": [{"sort": "loss of its Et-chd to the gas", "equation": "Ru(PhEt)(Et-chd) → Ru(PhEt)* + Et-chd", "outcome": "All the structures that it had calculated, on any proposed path, were then linked to their near neighbours. The top that is given is the highest structure on the lowest such chain from the whole molecule to a product of this sort, perhaps at another site. That product is the one given on the surface. Any doubts or notes on a saddle or a path are the first search's. The by-product was then taken away and the rest relaxed by DFT, with no saddle for its leaving searched for.", "doubts": ["Its top is the highest structure on the lowest way through all that DFT's search calculated, and may be no true saddle.", "Some of these results are doubtful; see the notes after them."], "values": [{"quantity": "barrier, from the bound molecule to the approximate top", "eV": {"r²SCAN+rVV10": 2.05, "HSE06-D3(BJ)": 2.04, "optB88-vdW": 1.95, "rev-vdW-DF2": 1.99, "ωB97M-V": 2.09}, "agreement": "The slab's 5 methods with dispersion span 0.14 eV, or 7% of r²SCAN+rVV10's value."}, {"quantity": "energy of the approximate top, from the reactants apart", "eV": {"r²SCAN+rVV10": 1.09, "HSE06-D3(BJ)": 0.93, "optB88-vdW": 0.73, "rev-vdW-DF2": 1.15, "ωB97M-V": 0.98}, "agreement": "The slab's 5 methods with dispersion agree on the sign, and span 0.42 eV, or 39% of r²SCAN+rVV10's value."}, {"quantity": "reaction energy with all the products on the surface, from the reactants apart", "eV": {"r²SCAN+rVV10": -0.01, "HSE06-D3(BJ)": -0.35, "optB88-vdW": -0.34, "rev-vdW-DF2": 0.05, "ωB97M-V": -0.26}, "agreement": "The slab's 5 methods with dispersion disagree on the sign, and span 0.40 eV."}, {"quantity": "reaction energy with the by-product in the gas, from the reactants apart", "eV": {"r²SCAN+rVV10": 0.47, "HSE06-D3(BJ)": 0.19, "optB88-vdW": 0.31, "rev-vdW-DF2": 0.49, "ωB97M-V": 0.3}, "agreement": "The slab's 5 methods with dispersion agree on the sign, and span 0.30 eV, or 64% of r²SCAN+rVV10's value."}, {"quantity": "desorption energy of the by-product, which includes the surface's relaxation afterwards, with no barrier searched for", "eV": {"r²SCAN+rVV10": 0.48, "HSE06-D3(BJ)": 0.54, "optB88-vdW": 0.65, "rev-vdW-DF2": 0.44, "ωB97M-V": 0.55}, "agreement": "The slab's 5 methods with dispersion agree on the sign, and span 0.21 eV, or 44% of r²SCAN+rVV10's value."}], "states": [{"state": "the approximate top", "lengths_Å": {"Ru96–N70": 2.3, "Ru96–C117": 3.99, "Ru96–C118": 3.93, "Ru96–C120": 2.28, "Ru96–C121": 2.26}, "bonded_neighbours_Å": {"N70": "Si69 1.77, Si71 1.81, Si60 1.83, Ru96 2.30", "Ru96": "C99 2.12, C100 2.14, C101 2.24, C121 2.26, C104 2.26, C120 2.28, N70 2.30", "C117": "C118 1.33, C116 1.50, C122 1.50", "C118": "H128 1.09, C117 1.33, C119 1.50", "C120": "H131 1.08, C121 1.38, C119 1.50, Ru96 2.28", "C121": "H132 1.08, C120 1.38, C122 1.50, Ru96 2.26"}, "bader_charges_e": {"N70": -2.33, "Ru96": 0.43, "C117": -0.03, "C118": -0.04, "C120": -0.09, "C121": -0.11}, "gap_eV": {"r²SCAN+rVV10": 1.21, "HSE06-D3(BJ)": 2.13}, "dipole_e_Å": -0.34}, {"state": "the products together on the surface", "bonded_neighbours_Å": {"N70": "Si71 1.73, Si60 1.76, Si69 1.89, Ru96 2.19", "Ru96": "C101 2.16, C100 2.17, C99 2.17, C104 2.19, C102 2.26, C103 2.36, N70 2.19, N67 2.27, Si69 2.37", "C117": "C118 1.33, C122 1.50, C116 1.50", "C118": "H128 1.09, C117 1.33, C119 1.50", "C120": "H131 1.09, C121 1.33, C119 1.49", "C121": "H132 1.09, C120 1.33, C122 1.49"}, "bader_charges_e": {"N70": -2.28, "Ru96": 0.31, "C117": -0.03, "C118": -0.05, "C120": -0.04, "C121": -0.04}, "gap_eV": {"r²SCAN+rVV10": 2.39, "HSE06-D3(BJ)": 3.22}, "dipole_e_Å": -0.33}, {"state": "the product without its by-product", "bonded_neighbours_Å": {"N70": "Si71 1.73, Si60 1.76, Si69 1.88, Ru96 2.19"}, "bader_charges_e": {"N70": -2.28, "Ru96": 0.32}, "gap_eV": {"r²SCAN+rVV10": 2.42, "HSE06-D3(BJ)": 3.25}, "dipole_e_Å": -0.31}], "vibrations_at_its_top": {"method": "r²SCAN+rVV10, harmonic, with imaginary wavenumbers written as negative", "moving_atoms": "C16H22NRu", "zero_point_energy_less_the_reactants_eV": -0.01, "wavenumbers_per_cm": [3184, 3174, 3172, 3167, 3157, 3149, 3148, 3112, 3097, 3095, 3093, 3092, 3056, 3045, 3020, 3015, 3013, 3012, 2980, 2970, 2949, 2928, 1719, 1575, 1547, 1504, 1498, 1494, 1492, 1488, 1473, 1468, 1465, 1459, 1444, 1420, 1402, 1393, 1389, 1374, 1362, 1351, 1341, 1333, 1329, 1317, 1278, 1261, 1226, 1214, 1209, 1186, 1171, 1164, 1152, 1104, 1095, 1080, 1067, 1064, 1044, 1007, 994, 990, 970, 967, 962, 956, 954, 927, 921, 915, 897, 859, 831, 827, 791, 781, 768, 737, 727, 722, 705, 683, 661, 587, 569, 558, 548, 537, 495, 467, 452, 429, 381, 375, 339, 330, 307, 276, 263, 239, 235, 213, 183, 163, 135, 132, 112, 103, 90, 82, 77, 66, 55, 49, 36, 30, 21, -204]}, "positions_Å": {"the approximate top": "Si60 4.38 10.69 12.26; Si69 2.14 9.30 12.99; N70 2.94 10.84 13.38; Si71 1.84 12.26 13.21; Ru96 3.78 10.20 15.42; C97 4.94 6.22 17.36; C98 5.05 7.32 16.30; C99 4.10 8.45 16.59; C100 2.75 8.46 16.12; C101 1.94 9.56 16.52; C102 2.19 10.29 17.73; C103 3.46 10.26 18.21; C104 4.44 9.51 17.47; H105 5.18 6.61 18.35; H106 3.93 5.81 17.39; H107 5.63 5.40 17.14; H108 4.83 6.91 15.31; H109 6.07 7.71 16.26; H110 2.39 7.62 15.52; H111 0.97 9.68 16.05; H112 1.40 10.88 18.18; H113 3.76 10.84 19.08; H114 5.47 9.58 17.79; C115 8.95 12.12 18.43; C116 7.50 11.77 18.77; C117 6.54 12.02 17.65; C118 5.50 12.85 17.76; C119 4.53 13.15 16.67; C120 4.69 12.29 15.45; C121 5.72 11.37 15.35; C122 6.83 11.29 16.36; H123 9.60 11.95 19.30; H124 9.33 11.50 17.62; H125 9.04 13.16 18.13; H126 7.18 12.34 19.65; H127 7.45 10.71 19.06; H128 5.35 13.37 18.70; H129 4.65 14.20 16.35; H130 3.50 13.10 17.04; H131 4.24 12.68 14.55; H132 5.99 11.00 14.37; H133 7.12 10.25 16.57; H134 7.72 11.74 15.90", "the product without its by-product": "Si60 4.29 10.75 12.26; Si69 2.21 9.21 13.18; N70 2.90 10.95 13.32; Si71 1.83 12.31 13.23; Ru96 3.95 9.65 14.73; C97 4.83 5.77 17.14; C98 4.51 6.56 15.86; C99 4.36 8.03 16.13; C100 3.09 8.59 16.43; C101 2.96 9.99 16.62; C102 4.11 10.83 16.61; C103 5.39 10.28 16.47; C104 5.48 8.91 16.12; H105 5.76 6.12 17.59; H106 4.03 5.88 17.87; H107 4.95 4.71 16.92; H108 3.59 6.18 15.41; H109 5.31 6.41 15.13; H110 2.21 7.96 16.44; H111 1.97 10.43 16.72; H112 3.98 11.90 16.73; H113 6.28 10.91 16.49; H114 6.44 8.50 15.84"}, "notes_on_the_results": {"doubts": ["A stretch of that way, between two like minima, has no located saddle, and a higher one may lie there."]}}, {"sort": "addition of the face's N–H to its Et-chd ligand and its Ru", "equation": "N–H* + Ru(PhEt)(Et-chd) → N–Ru(PhEt)(Et-chd·H)* (path 1 of 2)", "reacting_bonds": {"where_the_path's_search_began": "at an NH bonded to two Si, with that group's own hydrogen", "bonds_to_form": ["H90–C118", "Ru96–N72"], "bonds_to_break": ["N72–H90"], "bonds_free_to_break_or_stay": ["Ru96–C118"]}, "outcome": "Three saddles were found on the path. DFT relaxed another start to a lower form of the product than the path's end, and that gives the reaction energy. No way to it was joined.", "doubts": ["Some of these results are doubtful; see the notes after them."], "values": [{"quantity": "barrier, from the bound molecule to the highest saddle", "eV": {"r²SCAN+rVV10": 1.7, "HSE06-D3(BJ)": 1.75, "optB88-vdW": 1.57, "rev-vdW-DF2": 1.64, "ωB97M-V": 1.99}, "agreement": "The slab's 5 methods with dispersion span 0.42 eV, or 25% of r²SCAN+rVV10's value."}, {"quantity": "energy of the highest saddle, from the reactants apart", "eV": {"r²SCAN+rVV10": 0.73, "HSE06-D3(BJ)": 0.65, "optB88-vdW": 0.36, "rev-vdW-DF2": 0.79, "ωB97M-V": 0.88}, "agreement": "The slab's 5 methods with dispersion agree on the sign, and span 0.52 eV, or 71% of r²SCAN+rVV10's value."}, {"quantity": "reaction energy with all the products on the surface, from the reactants apart", "eV": {"r²SCAN+rVV10": -0.22, "HSE06-D3(BJ)": -0.21, "optB88-vdW": -0.43, "rev-vdW-DF2": -0.08, "ωB97M-V": -0.32}, "agreement": "The slab's 5 methods with dispersion agree on the sign, and span 0.35 eV, or 159% of r²SCAN+rVV10's value."}], "states": [{"state": "saddle 1", "is": "a saddle", "energy_eV": 0.73, "lengths_Å": {"H90–C118": 2.57, "Ru96–N72": 3.66, "N72–H90": 1.02, "Ru96–C118": 2.09}, "angles_deg": {"N72–H90–C118": 155, "Ru96–C118–H90": 71, "H90–N72–Ru96": 21, "C118–Ru96–N72": 69}, "imaginary_wavenumber_per_cm": 98, "bonded_neighbours_Å": {"N72": "H90 1.02, Si69 1.72, Si59 1.73", "H90": "N72 1.02", "Ru96": "C118 2.09, C120 2.10, C117 2.10, C121 2.12, C101 2.21, C100 2.28", "C118": "H128 1.09, C117 1.43, C119 1.51, Ru96 2.09"}, "bader_charges_e": {"N72": -2.01, "H90": 0.42, "Ru96": 0.53, "C118": -0.12, "sum over the atoms from the gas": 0.05}, "gap_eV": {"r²SCAN+rVV10": 1.6, "HSE06-D3(BJ)": 2.64}, "dipole_e_Å": -0.53, "other_bonds_since_the_reactants": "Ru96–C99, Ru96–C103 and Ru96–C104 parted"}, {"state": "the products together on the surface", "bonded_neighbours_Å": {"N72": "Si69 1.70, Si59 1.73, Ru96 2.15", "H90": "C118 1.09", "Ru96": "N72 2.15, 9 C at 2.17 to 2.33", "C118": "H90 1.09, H128 1.10, C117 1.51, C119 1.53"}, "bader_charges_e": {"N72": -2.11, "H90": -0.07, "Ru96": 0.89, "C118": 0.05}, "gap_eV": {"r²SCAN+rVV10": 2.58, "HSE06-D3(BJ)": 3.58}, "dipole_e_Å": 0.2}], "notes_on_the_results": {"doubts": ["At saddle 1 none of the step's own bonds is clearly forming or breaking: each is either well beyond a bond's length or little changed by the unstable mode, in which Ru96 moves most. So it's either a very loose saddle or that of another motion on the way, such as a group's turning. Values that rest on it are this path's, and a better path may lie lower."]}}, {"sort": "addition of the face's N–H to its Et-chd ligand and its Ru", "equation": "N–H* + Ru(PhEt)(Et-chd) → N–Ru(PhEt)(Et-chd·H)* (path 2 of 2)", "reacting_bonds": {"where_the_path's_search_began": "at an NH bonded to two Si, with that group's own hydrogen", "bonds_to_form": ["H90–C118", "Ru96–N72"], "bonds_to_break": ["N72–H90"], "bonds_free_to_break_or_stay": ["Ru96–C118"]}, "outcome": "One saddle was found on the path.", "doubts": ["Some of these results are doubtful; see the notes after them."], "values": [{"quantity": "barrier, from the bound molecule to the highest saddle", "eV": {"r²SCAN+rVV10": 2.26, "HSE06-D3(BJ)": 2.36, "optB88-vdW": 2.32, "rev-vdW-DF2": 2.22, "ωB97M-V": 2.29}, "agreement": "The slab's 5 methods with dispersion span 0.14 eV, or 6% of r²SCAN+rVV10's value."}, {"quantity": "energy of the highest saddle, from the reactants apart", "eV": {"r²SCAN+rVV10": 1.3, "HSE06-D3(BJ)": 1.25, "optB88-vdW": 1.1, "rev-vdW-DF2": 1.37, "ωB97M-V": 1.19}, "agreement": "The slab's 5 methods with dispersion agree on the sign, and span 0.27 eV, or 21% of r²SCAN+rVV10's value."}, {"quantity": "reaction energy with all the products on the surface, from the reactants apart", "eV": {"r²SCAN+rVV10": -0.22, "HSE06-D3(BJ)": -0.21, "optB88-vdW": -0.43, "rev-vdW-DF2": -0.08, "ωB97M-V": -0.32}, "agreement": "The slab's 5 methods with dispersion agree on the sign, and span 0.35 eV, or 159% of r²SCAN+rVV10's value."}], "states": [{"state": "the saddle", "is": "a saddle", "energy_eV": 1.3, "lengths_Å": {"H90–C118": 1.16, "Ru96–N72": 3.01, "N72–H90": 2.18, "Ru96–C118": 2.35}, "angles_deg": {"N72–H90–C118": 135, "Ru96–C118–H90": 57, "H90–N72–Ru96": 41, "C118–Ru96–N72": 70}, "imaginary_wavenumber_per_cm": 100, "bonded_neighbours_Å": {"N72": "Si69 1.69, Si59 1.69", "H90": "C118 1.16, Ru96 1.96", "C118": "H128 1.10, H90 1.16, C117 1.50, C119 1.53, Ru96 2.35"}, "bader_charges_e": {"N72": -2.25, "H90": 0.03, "Ru96": 0.81, "C118": -0.06, "sum over the atoms from the gas": 0.82}, "gap_eV": {"r²SCAN+rVV10": 1.36}, "dipole_e_Å": 0.86}, {"state": "the path's end", "is": "a minimum", "energy_eV": -0.22, "lengths_Å": {"H90–C118": 1.09, "Ru96–N72": 2.15, "N72–H90": 2.78, "Ru96–C118": 3.03}, "bonded_neighbours_Å": {"N72": "Si69 1.70, Si59 1.73, Ru96 2.15", "H90": "C118 1.09", "Ru96": "N72 2.15, 9 C at 2.17 to 2.33", "C118": "H90 1.09, H128 1.10, C117 1.51, C119 1.53"}, "bader_charges_e": {"N72": -2.11, "H90": -0.07, "Ru96": 0.89, "C118": 0.05, "sum over the atoms from the gas": 0.7}, "gap_eV": {"r²SCAN+rVV10": 2.57, "HSE06-D3(BJ)": 3.58}, "dipole_e_Å": 0.2}], "notes_on_the_results": {"doubts": ["In the saddle the molecule comes within 2.7 Å of its periodic image, so the values are those of a crowded layer."]}}, {"sort": "addition of the face's N–H to its PhEt ligand and its Ru", "equation": "N–H* + Ru(PhEt)(Et-chd) → N–Ru(Et-chd)(PhEt·H)*", "reacting_bonds": {"where_the_path's_search_began": "at an NH bonded to two Si, with that group's own hydrogen", "bonds_to_form": ["H90–C100", "Ru96–N72"], "bonds_to_break": ["N72–H90"], "bonds_free_to_break_or_stay": ["Ru96–C100"]}, "outcome": "Two saddles were found on the path. Another proposed path has a saddle 0.10 eV lower in r²SCAN+rVV10, but was passed over, as its product was poorer or its other stages higher or not found. The product has a lower form, which a learned potential found and DFT relaxed, and the way to it wasn't calculated. The reaction energy is that form's.", "doubts": ["Some of these results are doubtful; see the notes after them."], "values": [{"quantity": "barrier, from the bound molecule to the highest saddle", "eV": {"HSE06-D3(BJ)": 2.53, "optB88-vdW": 2.23, "rev-vdW-DF2": 2.24, "ωB97M-V": 2.81}}, {"quantity": "energy of the highest saddle, from the reactants apart", "eV": {"HSE06-D3(BJ)": 1.43, "optB88-vdW": 1.01, "rev-vdW-DF2": 1.4, "ωB97M-V": 1.7}}, {"quantity": "reaction energy with all the products on the surface, from the reactants apart", "eV": {"r²SCAN+rVV10": -0.09, "HSE06-D3(BJ)": -0.21, "optB88-vdW": -0.37, "rev-vdW-DF2": 0.04, "ωB97M-V": -0.16}, "agreement": "The slab's 5 methods with dispersion disagree on the sign, and span 0.41 eV, about a value near zero."}], "notes": ["Where two minima follow each other on the path, the saddle between them wasn't located. They can differ in conformation or in bonding."], "states": [{"state": "saddle 1", "is": "a saddle", "lengths_Å": {"H90–C100": 2.33, "Ru96–N72": 2.16, "N72–H90": 1.55, "Ru96–C100": 2.48}, "angles_deg": {"N72–H90–C100": 117, "Ru96–C100–H90": 40, "H90–N72–Ru96": 49, "C100–Ru96–N72": 92}, "imaginary_wavenumber_per_cm": 885, "bonded_neighbours_Å": {"N72": "Si69 1.72, Si59 1.73, Ru96 2.16", "H90": "Ru96 1.64", "Ru96": "H90 1.64, C118 2.12, C120 2.13, C121 2.15, C117 2.18, C99 2.25, C100 2.48, C98 2.51, N72 2.16", "C100": "H110 1.08, C101 1.41, C99 1.43, Ru96 2.48"}, "bader_charges_e": {"N72": -2.0, "H90": 0.09, "Ru96": 0.72, "C100": -0.08, "sum over the atoms from the gas": 0.39}, "gap_eV": {"r²SCAN+rVV10": 2.05, "HSE06-D3(BJ)": 3.04}, "dipole_e_Å": -0.31, "other_bonds_since_the_reactants": "Ru96–C98 formed, and Ru96–C101, Ru96–C102, Ru96–C103 and Ru96–C104 parted"}, {"state": "the settled product", "bonded_neighbours_Å": {"N72": "Si69 1.72, Si59 1.73, Ru96 2.03", "H90": "C100 1.09", "Ru96": "N72 2.03, C99 2.14, C104 2.17, C102 2.18, C103 2.18, C118 2.23, C101 2.23, C117 2.27", "C100": "H90 1.09, H110 1.10, C101 1.51, C99 1.51"}, "bader_charges_e": {"N72": -2.09, "H90": 0.02, "Ru96": 0.86, "C100": 0.07}, "gap_eV": {"r²SCAN+rVV10": 2.34, "HSE06-D3(BJ)": 3.35}, "dipole_e_Å": -0.12}], "notes_on_the_results": {"doubts": ["The path's start lies 0.62 eV above the reactants apart. No path up to it was converged, so a higher saddle may lie there."]}}], "rates": {"about": "Rates are by transition-state theory, from each named method's energies on r²SCAN+rVV10's structures, with a value for each temperature. The spread is the range of the methods' logarithms. rev-vdW-DF2 and optB88-vdW are close kin, so their agreement shows little. Gases are ideal, with their translation, rigid rotation, symmetry number and spin. Calculated vibrations are r²SCAN+rVV10's harmonic ones, of the whole molecule and of the surface's light atoms that it engages. A small imaginary one counts as real, and any under 50 cm⁻¹ is raised to that. Estimated vibrations come from a rule of ours, which turns a gas's rigid motions into soft vibrations and is fitted to calculated ones, so their prefactors are only typical ones. On 919 calculated states, most of them outside that fit, it misses the free energy's thermal part by 12% on average (about 13-fold in a rate at 280 °C), and by far more with bulky ligands, so it's shifted to match a like calculated state where there is one. Every site is taken to cover 0.2 nm², to match the calculated one, to ignore its neighbours and to trap each molecule that strikes it while it's empty. Desorption follows from that by detailed balance. “At once” marks a constant over kT/h, about 10¹³ s⁻¹, where this theory fails and no spread is given. A reaction's rate is how fast an unreacted site is converted for good, if that were its only reaction. A product can fall back until its by-product leaves, or until a further step uses it up, which is assumed to take a second. Only the time that a site spends unreacted is counted, so a rate can exceed that step's. The rate includes the wait for a molecule, so it can't exceed the collisions, and methods that all reach that limit may still differ on the barrier. Tunnelling, other conformers and a weakly bound molecule's free gliding are left out, so the spread isn't the whole error. These are single steps on an ideal face, and not rates of growth.", "celsius": [150, 250, 350, 450], "gas_pressure_Pa": 10, "log10_collisions_with_a_site_per_second": [4.2, 4.1, 4.1, 4.0], "the_whole_molecule": {"vibrations": "calculated", "entropy_of_adsorption_J_per_mol_K_at_250_C_and_1_bar": -200, "desorption": {"log10_prefactor_per_second_at_250_C": 18.3, "arrhenius_activation_energy_eV_at_250_C": {"r²SCAN+rVV10": 0.85, "rev-vdW-DF2": 0.73, "optB88-vdW": 1.1, "HSE06-D3(BJ)": 1.0, "ωB97M-V": 0.99}, "log10_rate_constant_per_second": {"r²SCAN+rVV10": [8.1, 10.1, 11.4, 12.3], "rev-vdW-DF2": [9.6, 11.3, 12.4, "at once"], "optB88-vdW": [5.1, 7.7, 9.4, 10.6], "HSE06-D3(BJ)": [6.4, 8.7, 10.3, 11.3], "ωB97M-V": [6.5, 8.8, 10.3, 11.4], "spread": [4.5, 3.6, 3.0, null]}}, "log10_share_of_sites_taken_if_it_did_not_react": {"r²SCAN+rVV10": [-4.0, -6.0, -7.3, -8.3], "rev-vdW-DF2": [-5.4, -7.2, -8.3, -9.1], "optB88-vdW": [-1.0, -3.6, -5.3, -6.5], "HSE06-D3(BJ)": [-2.3, -4.6, -6.2, -7.3], "ωB97M-V": [-2.3, -4.7, -6.2, -7.3], "spread": [4.4, 3.6, 3.0, 2.6]}}, "reactions": [{"equation": "Ru(PhEt)(Et-chd) → Ru(PhEt)* + Et-chd", "note": "An approximate top stands in for its transition state, so its rate is rough.", "vibrations": "calculated", "over_its_transition_state_from_the_bound_molecule": {"log10_prefactor_per_second_at_250_C": 13.8, "arrhenius_activation_energy_eV_at_250_C": {"r²SCAN+rVV10": 2.07, "rev-vdW-DF2": 2.01, "optB88-vdW": 1.96, "HSE06-D3(BJ)": 2.05, "ωB97M-V": 2.1}, "log10_rate_constant_per_second": {"r²SCAN+rVV10": [-10.8, -6.1, -2.9, -0.6], "rev-vdW-DF2": [-10.1, -5.5, -0.2], "optB88-vdW": [-9.5, -5.1, -2.0, 0.2], "HSE06-D3(BJ)": [-10.6, -5.9, -2.8, -0.5], "ωB97M-V": [-11.2, -6.4, -3.2, -0.8]}}, "log10_reverse_rate_constant_per_second": {"r²SCAN+rVV10": [-0.8, 1.7, 3.3, 4.5], "rev-vdW-DF2": [-0.8, 1.6, 3.3, 4.5], "optB88-vdW": [-0.5, 1.9, 3.5, 4.7], "HSE06-D3(BJ)": [-2.9, -0.1, 1.9, 3.3], "ωB97M-V": [0.3, 2.2, 3.5]}, "desorption_of_its_by_product": {"log10_rate_constant_per_second": {"r²SCAN+rVV10": [12.4, "at once", "at once", "at once"], "rev-vdW-DF2": [12.9, "at once", "at once", "at once"], "optB88-vdW": [10.4, 11.7, 12.5, 13.0], "HSE06-D3(BJ)": [11.7, 12.7, "at once", "at once"], "ωB97M-V": [11.5, 12.6, "at once", "at once"], "spread": [2.5, null, null, null]}}, "log10_chance_that_a_colliding_molecule_reacts_before_it_leaves": {"r²SCAN+rVV10": [-18.9, -16.2, -14.3, -12.9], "rev-vdW-DF2": [-19.7, -16.8, -14.8, -13.4], "optB88-vdW": [-14.7, -12.8, -11.4, -10.4], "HSE06-D3(BJ)": [-17.0, -14.7, -13.0, -11.8], "ωB97M-V": [-17.6, -15.2, -13.4, -12.2], "spread": [5.0, 4.0, 3.4, 3.0]}, "log10_rate_per_site_per_second_if_it_were_the_only_reaction": {"r²SCAN+rVV10": [-14.8, -12.1, -10.2, -8.9], "rev-vdW-DF2": [-15.5, -12.7, -10.8, -9.3], "optB88-vdW": [-10.6, -8.6, -7.3, -6.4], "HSE06-D3(BJ)": [-12.9, -10.5, -8.9, -7.8], "ωB97M-V": [-11.0, -9.4, -8.1]}}, {"equation": "N–H* + Ru(PhEt)(Et-chd) → N–Ru(PhEt)(Et-chd·H)* (path 1 of 2)", "note": "By r²SCAN+rVV10 at 150 °C its product mostly falls back, so its rate rests on the assumed further step, and would be higher if that is quicker.", "vibrations": "calculated and estimated", "over_its_transition_state_from_the_bound_molecule": {"log10_prefactor_per_second_at_250_C": 12.6, "log10_rate_constant_per_second": {"r²SCAN+rVV10": [-7.5, -3.7, -1.1, 0.8], "rev-vdW-DF2": [-6.8, -3.1, -0.6, 1.2], "optB88-vdW": [-6.1, -2.5, -0.1, 1.6], "HSE06-D3(BJ)": [-8.2, -4.2, -1.5, 0.4], "ωB97M-V": [-11.0, -6.5, -3.4, -1.2], "spread": [4.0, 3.3, 2.8]}}, "log10_rate_per_site_per_second_if_it_were_the_only_reaction": {"r²SCAN+rVV10": [-14.8, -15.0, -15.1, -15.2], "rev-vdW-DF2": [-16.5, -16.3, -16.2, -16.2], "optB88-vdW": [-12.3, -13.0, -13.4, -13.7], "HSE06-D3(BJ)": [-14.9, -15.0, -15.1, -15.2], "ωB97M-V": [-13.8, -14.0, -14.3, -14.5], "spread": [4.2, 3.3, 2.8, 2.5]}}, {"equation": "N–H* + Ru(PhEt)(Et-chd) → N–Ru(PhEt)(Et-chd·H)* (path 2 of 2)", "note": "By r²SCAN+rVV10 at 350 °C its product mostly falls back, so its rate rests on the assumed further step, and would be higher if that is quicker.", "vibrations": "calculated", "over_its_transition_state_from_the_bound_molecule": {"log10_prefactor_per_second_at_250_C": 12.6, "log10_rate_constant_per_second": {"r²SCAN+rVV10": [-14.3, -9.1, -5.6, -3.1], "rev-vdW-DF2": [-13.7, -8.7, -5.3, -2.8], "optB88-vdW": [-15.0, -9.7, -6.1, -3.5], "HSE06-D3(BJ)": [-15.5, -10.1, -6.5, -3.8], "ωB97M-V": [-14.6, -9.4, -5.9, -3.4], "spread": [1.8, 1.4, 1.2, 1.0]}}, "log10_rate_per_site_per_second_if_it_were_the_only_reaction": {"r²SCAN+rVV10": [-18.2, -15.4, -15.1, -15.2], "rev-vdW-DF2": [-19.2, -16.5, -16.2, -16.1], "optB88-vdW": [-16.0, -13.4, -13.4, -13.7], "HSE06-D3(BJ)": [-17.7, -15.2, -15.1, -15.2], "ωB97M-V": [-17.0, -14.3, -14.3, -14.4], "spread": [3.2, 3.1, 2.8]}}, {"equation": "N–H* + Ru(PhEt)(Et-chd) → N–Ru(Et-chd)(PhEt·H)*", "note": "By r²SCAN+rVV10 at 250 °C its product mostly falls back, so its rate rests on the assumed further step, and would be higher if that is quicker.", "vibrations": "calculated and estimated", "over_its_transition_state_from_the_bound_molecule": {"log10_prefactor_per_second_at_250_C": 13.4, "log10_rate_constant_per_second": {"rev-vdW-DF2": [-11.8, -7.0, -3.7, -1.4], "optB88-vdW": [-11.7, -6.9, -3.6, -1.3], "HSE06-D3(BJ)": [-15.3, -9.8, -6.1, -3.4], "ωB97M-V": [-18.6, -12.5, -8.3, -5.3]}}, "log10_rate_per_site_per_second_if_it_were_the_only_reaction": {"r²SCAN+rVV10": [-16.2, -16.2, -16.1], "rev-vdW-DF2": [-17.9, -17.4, -17.1, -16.9], "optB88-vdW": [-13.2, -13.8, -14.1], "HSE06-D3(BJ)": [-17.6, -15.1, -15.1, -15.2], "ωB97M-V": [-20.9, -17.1, -15.6, -15.6]}}]}, "notes_on_the_results": {"doubts": ["The bound molecule comes within 2.3 Å of its periodic image, so its energy includes that contact."]}, "run_times": ["placing of the adsorbate's starts, by geometry alone: 9 s on 4 vCPUs (Intel Xeon).", "relaxations with a learned potential, and not DFT, 2 runs (134 atoms): 2 to 61 s each on one shared H100.", "anneals by molecular dynamics, and relaxations with a learned potential, and not DFT, 5 runs (114 to 134 atoms): 15 to 63 s each on one shared H100.", "search for poses with the learned potential PET-MAD-S 1.6.0 and D3 (134 atoms): 2,118 s on 16 vCPUs (AMD EPYC).", "r²SCAN+rVV10 relaxation, with the learned potential PET-MAD choosing the steps, 21 runs (95 to 134 atoms): 33 to 299 s each on 16 vCPUs (AMD EPYC, Intel Xeon).", "r²SCAN+rVV10 single point, with a search for lower electronic states, 33 runs (95 to 134 atoms): 42 to 493 s each on 16 vCPUs (AMD EPYC, Intel Xeon).", "r²SCAN+rVV10 relaxation of a molecule in the DFT code, with the learned potential PET-MAD choosing the steps (39 atoms): 101 s on 16 vCPUs (AMD EPYC).", "r²SCAN+rVV10 single point of a molecule in the DFT code, with a search for lower electronic states (39 atoms): 75 s on 16 vCPUs (AMD EPYC).", "search for the step's paths with the learned potential PET-MAD and D3(BJ), 3 runs (134 atoms): 6,940 to 11,712 s each on 16 vCPUs (AMD EPYC).", "first guesses at the step's saddles with the learned potential PET-MAD and D3(BJ), 3 runs (134 atoms): 561 to 1,015 s each on 16 vCPUs (AMD EPYC, Intel Xeon).", "searches for saddles and their ends with a learned potential, and not DFT, 9 runs (134 atoms): 25 to 393 s each on one shared H100.", "turning groups about their bonds, with no energies, 3 runs: 3 to 4 s each on 4 vCPUs (AMD EPYC).", "checks of the proposed structures with the learned potential PET-MAD and D3(BJ), 3 runs (134 atoms): 278 to 795 s each on 8 vCPUs (Intel Xeon).", "r²SCAN+rVV10 search for saddles and their ends in the DFT code, with the learned potential PET-MAD choosing the steps, 3 runs (134 atoms): 1,398 to 5,935 s each on 32 vCPUs (AMD EPYC).", "r²SCAN+rVV10 search for saddles and their ends in the DFT code, with the learned potential PET-MAD choosing the steps, 5 runs (134 atoms): 765 to 3,749 s each on 16 vCPUs (AMD EPYC, Intel Xeon).", "rev-vdW-DF2 single point of a molecule in the DFT code, with a search for lower electronic states (39 atoms): 22 s on 16 vCPUs (AMD EPYC).", "optB88-vdW single point of a molecule in the DFT code, with a search for lower electronic states (39 atoms): 99 s on 16 vCPUs (Intel Xeon).", "HSE06-D3(BJ) single point of a molecule in the DFT code, with a search for lower electronic states, 2 runs (20 to 39 atoms): 100 to 322 s each on 16 vCPUs (Intel Xeon).", "ωB97M-V single point of a molecule in the DFT code, with a search for lower electronic states, 2 runs (20 to 39 atoms): 249 to 782 s each on 16 vCPUs (Intel Xeon).", "rev-vdW-DF2 single point, with a search for lower electronic states, 9 runs (95 to 134 atoms): 36 to 294 s each on 16 vCPUs (AMD EPYC, Intel Xeon).", "optB88-vdW single point, with a search for lower electronic states, 9 runs (95 to 134 atoms): 73 to 193 s each on 16 vCPUs (AMD EPYC, Intel Xeon).", "HSE06-D3(BJ) single point, with a search for lower electronic states, 9 runs (95 to 134 atoms): 180 to 1,173 s each on 16 vCPUs (AMD EPYC, Intel Xeon).", "ωB97M-V single point, with a search for lower electronic states, 9 runs (95 to 134 atoms): 411 to 3,666 s each on 16 vCPUs (AMD EPYC, Intel Xeon).", "rev-vdW-DF2 single points on 5 structures in the DFT code, with a search for lower electronic states, 2 runs (134 atoms): 801 to 912 s each on 16 vCPUs (Intel Xeon).", "optB88-vdW single points on 5 structures in the DFT code, with a search for lower electronic states, 2 runs (134 atoms): 539 to 630 s each on 16 vCPUs (Intel Xeon).", "HSE06-D3(BJ) single points on 5 structures in the DFT code, with a search for lower electronic states, 2 runs (134 atoms): 1,807 to 3,095 s each on 16 vCPUs (Intel Xeon).", "ωB97M-V single points on 5 structures in the DFT code, with a search for lower electronic states (134 atoms): 8,201 s on 16 vCPUs (Intel Xeon).", "search for the lowest product with the learned potential PET-MAD and D3(BJ) (134 atoms): 953 s on 16 vCPUs (AMD EPYC).", "r²SCAN+rVV10 relaxation of a molecule in the DFT code, with the learned potential PET-MAD choosing the steps (20 atoms): 84 s on 8 vCPUs (Intel Xeon).", "r²SCAN+rVV10 single point of a molecule in the DFT code, with a search for lower electronic states (20 atoms): 144 s on 8 vCPUs (Intel Xeon).", "r²SCAN+rVV10 search near a path's top in the DFT code, with the learned potential PET-MAD choosing the steps (134 atoms): 1,299 s on 16 vCPUs (Intel Xeon).", "rev-vdW-DF2 single point of a molecule in the DFT code, with a search for lower electronic states (20 atoms): 74 s on 8 vCPUs (Intel Xeon).", "optB88-vdW single point of a molecule in the DFT code, with a search for lower electronic states (20 atoms): 77 s on 8 vCPUs (Intel Xeon).", "a run of the DFT code that needed more memory (134 atoms): 513 s on 16 vCPUs (AMD EPYC).", "ωB97M-V single points on 5 structures in the DFT code, with a search for lower electronic states (134 atoms): 6,990 s on 32 vCPUs (Intel Xeon).", "rev-vdW-DF2 single points on 3 structures in the DFT code, with a search for lower electronic states (134 atoms): 362 s on 16 vCPUs (Intel Xeon).", "optB88-vdW single points on 3 structures in the DFT code, with a search for lower electronic states (134 atoms): 392 s on 16 vCPUs (Intel Xeon).", "HSE06-D3(BJ) single points on 3 structures in the DFT code, with a search for lower electronic states (134 atoms): 1,642 s on 16 vCPUs (Intel Xeon).", "ωB97M-V single points on 3 structures in the DFT code, with a search for lower electronic states (134 atoms): 7,332 s on 16 vCPUs (Intel Xeon).", "r²SCAN+rVV10 force constants by finite differences in the DFT code, 28 runs (39 to 134 atoms): 78 to 2,549 s each on 16 vCPUs (AMD EPYC, Intel Xeon).", "r²SCAN+rVV10 force constants by finite differences in the DFT code (20 atoms): 2,176 s on 8 vCPUs (Intel Xeon)."]}